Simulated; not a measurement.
{"formula": "Ag2O3", "space_group": "Fdd2", "property": "point defect", "of": {"defect": "Tm on Ag's site"}, "method": {"name": "DD-RSH-CAM supercell at one k-point, with the atoms held where r²SCAN left them after a search in PBEsol, and corrected for its size, with the 4f electrons of Tm held in the core, as many as Tm³⁺ has", "program": "VASP 6.6.1, with our DFT code for the band gap and the permittivities, and pydefect 0.10.1 for the correction", "known_error": "This sort of defect wasn't checked systematically, but donors' levels deeper than 0.1 eV were 0.4 eV from measured ones on average, and anion vacancies' 0.2 eV; any level at which the 4f shell of Tm gains or loses an electron is missing, and so is any charge that needs one."}, "notes": ["Charges from +2 to −2 were calculated, in a supercell of 80 atoms whose images lie 10.5 Å apart. There, at one mean-value k-point, away from Γ, VASP relaxed 15 defect structures with PBEsol, and then, with r²SCAN, the best at each charge that the defect held. A relaxation stops, often at its first step in the second functional, once it is predicted to gain under 4 meV more in the first or 8 meV in the second, and that gain is counted. One that runs out of steps may have up to 50 meV left. The size correction (after Kumagai and Oba) uses a static permittivity of 9.2 to 15.6 by axis.", "The 4f electrons of Tm are held in the core, so any band edge, level or trapping that they would bring is left out.", "An electron that might trap itself beside it wasn't sought. This Tm has no valence electron left to give once the defect's charge is 0, so at +2 the further holes are on the host's atoms. Only the nearest neighbours are listed, so longer bonds may be left out.", "In our tests on nine oxides of Zn, Cd or main-group metals, DD-RSH-CAM's gap was always wider than the measured one, by 0.7 eV on average. So this gap may be too wide, and levels may lie nearer one edge or both than is given.", "The remaining notes are on the crystal's structure and ground state.", "In our tests on oxides and fluorides of Cu or Ag that is beyond divalent, the gap in r²SCAN was typically 45 to 65% narrower than HSE06's, which may itself be too wide."], "caution": "Some of these results are doubtful; see the notes after them.", "values": {"host_band_gap_eV": 1.94, "stable_charges": [2, 1, 0], "transition_levels": [{"charges": "+2/+1", "above_valence_band_eV": 1.03, "below_conduction_band_eV": 0.91}, {"charges": "+1/0", "above_valence_band_eV": 1.4, "below_conduction_band_eV": 0.54}]}, "structure": {"cell": {"a": 10.495, "b": 12.902, "c": 3.695}, "sites": [["Ag", "16b", 0.1175, 0.2035, 0], ["O", "8a", 0, 0, 0.0864], ["O", "16b", 0.0173, 0.3323, 0.1199]], "relaxed_in": "r²SCAN", "starting_structure": "a measured one from the Crystallography Open Database"}, "ground_state": {"method": "r²SCAN", "program": "our DFT code", "energy_above_hull_meV_per_atom": 86, "magnetic_order": "none"}, "notes_on_the_results": {"notes": ["VASP then ran DD-RSH-CAM on three of the defect's structures and on the perfect cell, with the atoms held. Those are the states that were stable in r²SCAN or might become so, and the hybrid hasn't tested any other charge. The valence-band top is the perfect cell's highest level, moved by r²SCAN's step from its k-point to the true top, and the gap of 1.9 eV is DD-RSH-CAM's by our DFT code. DD-RSH-CAM's share of exact exchange falls from 100% at short range to 9% at long range, which is the inverse of the crystal's electronic permittivity, and is half way between at 0.3 Å.", "As the Fermi level rises through the gap, the defect's charge goes from +2 to +1, then 0. (+2/+1) lies 1.03 eV above the valence-band top and 0.91 eV below the conduction-band bottom. (+1/0) lies 1.40 eV above the valence-band top and 0.54 eV below the conduction-band bottom. No negative state was found to be stable in the gap.", "Counting from the valence-band top, the study from r²SCAN's energies, in HSE06's gap of 1.8 eV, has (+2/+1) at 0.74 eV; (+1/0) at 0.96 eV. That puts (+2/+1) 1.01 eV and (+1/0) 0.79 eV below HSE06's conduction-band bottom.", "At a charge of 0, it has 6 O at 2.14 to 2.32 Å, where Ag had 4 O at 1.96 to 2.05 Å, and lies 0.5 Å off the site. At a charge of +1, with one unpaired electron and 70% of the atoms' spin on one O, it has 6 O at 2.16 to 2.26 Å, where Ag had 4 O at 1.96 to 2.05 Å, and lies 0.6 Å off the site. At a charge of +2, it has 6 O at 2.13 to 2.29 Å, where Ag had 4 O at 1.96 to 2.05 Å, and lies 0.9 Å off the site, and one O atom has moved 1.0 Å off its site, and two O have formed a bond of 1.46 Å.", "At a charge of +2, DD-RSH-CAM leaves a force of 0.9 eV/Å, net of any in the perfect cell, on an atom, so that state might gain up to some tenths of an eV by relaxing."]}, "run_times": {"this_property": ["Our DFT code, r²SCAN DFPT permittivity and Born charges with their ground state (10 atoms, 192 k-points, further k-points of its own for the field's response): 16 s on 16 vCPUs (AMD EPYC).", "Our DFT code, RPA@r²SCAN dielectric matrix at one q-point with its ground state (10 atoms, 3 k-points, 1,123 empty bands, 150 eV screening cutoff): 14 s on 16 vCPUs (AMD EPYC).", "Our DFT code, DD-RSH-CAM single point (10 atoms, 192 k-points): 67 s on 16 vCPUs (AMD EPYC).", "Our DFT code, DD-RSH-CAM's screened stand-in single point with band energies (10 atoms, 192 k-points, bands at 5 k-points): 2.1 min on 16 vCPUs (AMD EPYC).", "Our DFT code, r²SCAN single point (10 atoms, 81 k-points): 11 s on 4 vCPUs (AMD EPYC).", "Our DFT code, HSE06 single point with band energies (10 atoms, 192 k-points, bands at 5 k-points): 1.9 min on 16 vCPUs (AMD EPYC).", "Our DFT code, r²SCAN single point with band energies (10 atoms, 192 k-points, bands at 4 k-points): 13 s on 4 vCPUs (AMD EPYC).", "Our DFT code, r²SCAN DFPT Γ-point phonons, permittivity and Born charges with their ground state (10 atoms, 192 k-points, further k-points of its own for the field's response): 2.8 min on 4 vCPUs (Intel Xeon Platinum 8488C).", "pydefect, finite-size charge corrections, 16 runs: 2 to 4 s each on 4 vCPUs, summing to 36 s.", "Its runs, timed or not, include those on the perfect crystal, and the semilocal search for the defect's structures."]}}